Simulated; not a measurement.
{"formula": "CrOBr", "space_group": "Pmmn", "property": "one free layer's structure and bands, and the energy to peel it off the crystal", "method": {"name": "r²SCAN+U+rVV10 (U = 1 eV on Cr), with HSE06 for the gap that is marked so", "program": "dft", "known_error": "Layers with moments or a Hubbard U are all but untested against measurement, and in our tests of r²SCAN+rVV10 on others its exfoliation energies lay within the wide scatter of measurements for three crystals and 35% under the one measurement for a fourth, the gaps of 11 monolayers were on average a fifth narrower than tunnelling spectra give on a substrate (which itself narrows them), and the ionisation energies of three dichalcogenides were within 0.15 eV of the usual values on a substrate, so that with the narrow gaps their affinities came out 0.4 to 0.6 eV too large, while wide-gap BN's ionisation energy was 1.5 eV too small. Those tests were all without HSE06."}, "notes": ["X lies along the layer's a, and Y along its b.", "The layer's gap and levels depend on the Hubbard U, and on the program: in our tests on three such layers, two programs' gaps differed by 0.03 to 0.5 eV.", "The layer's values leave out spin–orbit coupling.", "The free layer keeps the order of spins that it has within the crystal, and no other was tried.", "The shortest contact between the crystal's layers is Br–Br.", "The layer was relaxed with about 14 Å of vacuum between its images, keeping its symmetry, and wasn't tested for distortions or unstable vibrations. Its cell is converged to about 0.3% by its stress, with any steps made between relaxations in fixed cells.", "The space group and the ground state are the bulk crystal's, as are the sizes of the errors in the later notes, though their warnings about the method hold for the layer too.", "The remaining notes are on the crystal's structure and ground state.", "In our tests on oxides, the gap in r²SCAN with a U missed measured ones by 0.5 eV on average, and was about as often too wide as too narrow.", "r²SCAN+U+rVV10 can choose the wrong magnetic order, or give one to a crystal that really has none."], "caution": "Some of these results are doubtful; see the notes after them.", "structure": {"free_layer": {"layer_group_in_its_standard_setting": "pmmn", "cell": {"a": 3.29, "b": 3.858, "gamma": 90.0}, "columns": ["element", "x", "y", "height_Å", "moment_within_its_sphere_μB"], "atoms": [["Cr", 0.75, 0.75, -0.826, 2.47], ["Cr", 0.25, 0.25, 0.826, 2.47], ["O", 0.75, 0.25, -0.398, 0.01], ["O", 0.25, 0.75, 0.398, 0.01], ["Br", 0.25, 0.75, -2.671, -0.02], ["Br", 0.75, 0.25, 2.671, -0.02]], "relaxed_in": "r²SCAN+U+rVV10 (U = 1 eV on Cr)"}, "bulk_crystal": {"origin_choice": 2, "cell": {"a": 3.29, "b": 3.858, "c": 8.224}, "sites": [["Cr", "2a", 0.25, 0.25, 0.1003], ["O", "2b", 0.25, 0.75, 0.0486], ["Br", "2b", 0.25, 0.75, 0.6755]], "relaxed_in": "r²SCAN+U+rVV10 (U = 1 eV on Cr)", "starting_structure": "a measured one from the Crystallography Open Database"}}, "values": {"exfoliation_energy_meV_per_Å2": 16.5, "exfoliation_energy_meV_per_atom": 35, "layer_band_gap_eV": 1.68, "layer_gap_is_direct": false, "layer_least_direct_gap_within_one_spin_eV": 1.91, "layer_valence_top_at": "Γ", "layer_conduction_bottom_at": "a point 0.6 of the way from Γ to X", "layer_band_gap_hse06_eV": 2.98, "layer_ionisation_energy_eV": 6.33, "layer_electron_affinity_eV": 4.66, "layer_magnetic_order": "ferromagnetic", "layer_net_moment_μB_per_formula_unit": 3.0, "layer_thickness_between_outermost_nuclei_Å": 5.34, "layer_strain_when_freed_percent": 0.0, "layer_spacing_in_the_crystal_Å": 8.22, "shortest_contact_between_layers_Å": 3.84}, "ground_state": {"method": "r²SCAN+U+rVV10", "program": "dft", "energy_above_hull_meV_per_atom": 59, "magnetic_order": "ferromagnetic", "kind_of_order_is_decided_in_this_method": false}, "notes_on_the_results": {"notes": ["Where the edges lie is less sure than the gap, since other valleys may come close.", "In HSE06, by the DFT code, at the same positions and without spin–orbit coupling, the layer's gap is 2.98 eV. The crystal's gap in HSE06 is 2.77 eV.", "The remaining notes are on the crystal's structure and ground state.", "The magnetic order is undecided, since the lowest states are too close to rank with confidence.", "The gap depends on the order: in r²SCAN+U+rVV10 and on the same k-points, another state, with opposed spins and no net moment, has a gap that is 0.16 eV wider."]}, "run_times": {"this_property": ["r²SCAN+U+rVV10 single point, 5 runs (6 atoms, spin-polarised): from 11 s to 13 s (both of those: 168 k-points) on 4 vCPUs (AMD EPYC), summing to 60 s.", "r²SCAN+U+rVV10 relaxation in a fixed cell, 3 runs (6 atoms, 42 k-points, spin-polarised, cell with vacuum): from 14 s (3 steps) to 16 s (4 steps) on 4 vCPUs (AMD EPYC), summing to 46 s.", "r²SCAN+U+rVV10 single point with band energies (6 atoms, 42 k-points, bands at 82 k-points, spin-polarised, cell with vacuum): 13 s on 16 vCPUs (AMD EPYC).", "r²SCAN+U+rVV10 single point with band energies, 2 runs (6 atoms, 42 k-points, spin-polarised, cell with vacuum): 14 s (bands at 7 k-points) and 18 s (bands at 24 k-points) on 4 vCPUs (AMD EPYC).", "HSE06 single point with band energies, 2 runs (6 atoms, spin-polarised): 15 s (64 k-points, bands at 2 k-points) and 20 s (30 k-points, bands at 4 k-points) on 16 vCPUs (AMD EPYC).", "Together these used 22 vCPU-minutes."]}}